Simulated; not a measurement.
{"formula": "LaAg6Si2", "space_group": "P4/mmm", "property": "orbital make-up of the electronic states", "method": {"name": "r²SCAN, with Löwdin's projections of the states", "program": "our DFT code", "known_error": "In our tests on 61 crystals, our DFT code and VASP agreed within 0.05 eV on a centre and 1 point on a share nine times in ten, but another choice of orbitals often changes a share by 10 to 60% of itself, and typically moves a centre by 0.1 eV, or by 0.3 for an early metal's d and 0.7 for a metal's p."}, "notes": ["Our DFT code projects the states on free atoms' orbitals, made orthogonal by Löwdin's method, and our own script averages over energy, so counts and shares are approximate.", "A shell's centre is the mean energy of the middle 80% of its filled states, over all its element's atoms, and its marks are the means around their 10% and 90% points. Its count includes its share of the bonds, so a formally empty shell has one too.", "Energies are from the Fermi level, and states are counted down to −12 eV, or −17 for La 5d and Si 3p. A shell may have gaps between its marks, so its centre is a mean and needn't be a level. Weight in a distant band can pull a mark far out, and the centre too.", "Densities of states are of both spins, and are converged to about 5%, except beside narrow peaks and in dips. Those at the Fermi level are averaged over about 0.1 eV, so beside a steep edge they take in its tail.", "The d shell of La is wide enough to take in part of the neighbours' states, so its weight in the filled states and at the Fermi level can be too high.", "The f shell of La is empty in the free atom, so its count is mixed in from other states, and its weight in the filled states and at the Fermi level depends much on the projection."], "caution": "Some of these results are doubtful; see the notes after them.", "values": {"filled_shells": {"La 5d": {"electrons_per_atom": 2.3, "centre_eV": -2.6, "lower_mark_eV": -7.5, "upper_mark_eV": -0.3}, "La 4f": {"electrons_per_atom": 0.2, "centre_eV": -2.09, "lower_mark_eV": -6.0, "upper_mark_eV": -0.2}, "Ag 4d": {"electrons_per_atom": 9.8, "centre_eV": -4.99, "lower_mark_eV": -6.2, "upper_mark_eV": -3.6}, "Si 3p": {"electrons_per_atom": 3.1, "centre_eV": -3.27, "lower_mark_eV": -6.7, "upper_mark_eV": -0.9}}, "states_at_the_fermi_level_per_eV_per_atom": 0.33, "mean_states_per_eV_per_atom_in_ranges_from_the_fermi_level": {"−1.5 to 0 eV": 0.34, "−0.3 to 0 eV": 0.38, "0 to 0.3 eV": 0.33, "0 to 1.5 eV": 0.29}, "shares_at_the_fermi_level_percent": {"La 5d": 23, "Si 3p": 20, "Ag 4d": 11, "La 4f": 3, "the rest": 43}, "states_at_the_fermi_level_per_eV_per_atom_of_its_element": {"La 5d": 0.7, "La 4f": 0.081, "Ag 4d": 0.054, "Si 3p": 0.3}}, "structure": {"cell": {"a": 4.302, "c": 9.114}, "sites": [["La", "1a", 0, 0, 0], ["Ag", "1b", 0, 0, 0.5], ["Ag", "1d", 0.5, 0.5, 0.5], ["Ag", "4i", 0, 0.5, 0.288], ["Si", "2h", 0.5, 0.5, 0.1289]], "relaxed_in": "r²SCAN", "starting_structure": "a calculated one from the Alexandria database"}, "ground_state": {"method": "r²SCAN", "program": "our DFT code", "energy_above_hull_meV_per_atom": 41, "magnetic_order": "none"}, "notes_on_the_results": {"notes": ["Within 1.5 eV of the Fermi level the density of states, per eV and atom and averaged over about 0.1 eV, is highest (0.58) at the lower end of that range. Within 1.5 eV of the Fermi level it is lowest (0.19) at +1.40 eV.", "The rest of the states lies in shells that aren't named, such as most elements' outer s, or in no orbital, as between the atoms. At the Fermi level it is so large that the named shells are a poor description. Most metals' empty p shells aren't projected on, so their neighbours' counts and shares take in part of that weight."]}, "run_times": {"this_property": ["Our DFT code, r²SCAN single point with density of states (9 atoms, 256 k-points, 1,800-point k-mesh for the density of states): 15 s on 16 vCPUs (AMD EPYC)."]}}